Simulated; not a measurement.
{"formula": "BaS2", "space_group": "C2/c", "property": "point defect", "of": {"defect": "O on S's site"}, "method": {"name": "r²SCAN+rVV10 supercell at one k-point, searched from several starting structures in PBEsol, corrected for its size, and set against HSE06's band edges", "program": "VASP 6.6.1, with our DFT code for the band edges and the permittivity, and pydefect 0.10.1 for the correction", "known_error": "This sort of defect wasn't checked systematically, but donors' levels deeper than 0.1 eV were 0.4 eV from measured ones on average, and anion vacancies' 0.6 eV, and localised holes were up to 0.8 eV too deep; formation energies were 0.5 eV off for Schottky and Frenkel pairs, nearly all in halides, and a like calculation of neutral oxygen vacancies was 0.8 eV off."}, "notes": ["Charges from +2 to −4 were calculated, in a supercell of 48 atoms whose images lie 9.5 Å apart. There, at one mean-value k-point, away from Γ, VASP relaxed 25 defect structures with PBEsol, and then, with r²SCAN+rVV10, the best at each charge that the defect held. A relaxation stops, often at its first step in the second functional, once it is predicted to gain under 4 meV more in the first or 8 meV in the second, and that gain is counted. One that runs out of steps may have up to 50 meV left. The size correction (after Kumagai and Oba) uses a static permittivity of 8.1 to 10.0 by axis.", "O₂ is taken as no richer than at 1000 K and 1 bar, and all else is at 0 K.", "The remaining notes are on the crystal's structure and ground state.", "The gap in r²SCAN+rVV10 is typically 20 to 30% too narrow, by our tests."], "caution": "Some of these results are doubtful; see the notes after them.", "structure": {"cell": {"a": 9.302, "b": 4.739, "c": 9.03, "beta": 118.32}, "sites": [["Ba", "4e", 0, 0.1437, 0.25], ["S", "8f", 0.1612, 0.353, 0.0221]], "relaxed_in": "r²SCAN+rVV10", "starting_structure": "a measured one from the Crystallography Open Database"}, "values": {"host_band_gap_eV": 2.71, "stable_charges": [1, 0], "further_charges_may_be_stable": true, "transition_levels": [{"charges": "+1/0", "above_valence_band_eV": 0.61, "below_conduction_band_eV": 2.1, "kind": "hole localised at the defect"}], "formation_energy_with_fermi_level_at_valence_band_top_eV": {"+1": 1.32, "0": 1.93}, "formation_energy_with_fermi_level_in_mid_gap_eV": 1.93, "growth_for_these_energies": {"favours_the_defect": "most", "chemical_potentials_from_elements_at_0_K_eV": {"O": -2.55, "S": -0.19}, "in_equilibrium_with": ["the phases into which the crystal would decompose, in its place", "solid BaS from the Materials Project", "solid BaS₃ from the Materials Project", "solid BaSO₄ from the Materials Project"]}, "unpaired_electrons": {"+1": 1, "0": 0}}, "ground_state": {"method": "r²SCAN+rVV10", "program": "our DFT code", "energy_above_hull_meV_per_atom": 6, "magnetic_order": "none"}, "notes_on_the_results": {"notes": ["Aligned by the mean electrostatic potential, HSE06's valence-band top lies 0.42 eV below r²SCAN+rVV10's, and its conduction-band bottom 0.36 eV above r²SCAN+rVV10's, whose gap is 1.92 eV with the supercell's settings. Unless it is said below, a deep level stays put while those edges move, so its depth changes by that edge's shift.", "At the level (+1/0) the hole is localised on and around one O (one with 3 Ba and 1 S neighbours). Its energy is taken from the orbital that it empties, in the distorted cell with that orbital filled, since r²SCAN would spread it out, and moves with the valence-band top from r²SCAN to HSE06.", "At a charge of 0, it has 1 S at 1.71 Å, where S had 1 S at 2.11 Å, and lies 0.6 Å off the site. At a charge of −2, it has 4 Ba at 2.57 to 2.63 Å and 1 S at 2.77 Å, where S had 1 S at 2.11 Å (of which 1 S is now 3.36 Å away), and lies 2.4 Å off the site, and 3 S atoms have moved 0.9 to 1.1 Å off their sites. At a charge of −4, it has 1 S at 1.70 Å, where S had 1 S at 2.11 Å. At a charge of +1 the defect has the localised hole. 44% of its orbital is on one O, with 44% on one S nearby. The O's bond to S, of 1.71 Å, shortens by 0.11 Å, and its 3 bonds to Ba, of 2.72 to 2.83 Å, lengthen by between 0.20 and 0.87 Å. The O moves 0.87 Å relative to those neighbours.", "These energies put the crystal 6 meV per atom above its competing phases of other formulas, which is within the functional's error, so it is taken as level with them, which narrows the chemical potentials' range or fixes them.", "The following capture's numbers are only for information, and aren't settled, since the energy of one of its two charges isn't. At a charge of −2 the defect can capture a hole from the valence-band top, which frees 1.66 eV. The atoms then rearrange, by 18.6 amu^½ Å in mass-weighted distance, and give 0.87 eV to phonons, so the emission peaks at 0.78 eV. Of that relaxation, 0.19 eV is the correction for the cell's size, mostly for the ions' polarisation beyond it. The motion and its forces are only those within the cell. An atom moves by 1.5 Å or more, so that distance is too long if a like site lies nearer. By the forces that set off that motion, the phonons' mean energy is 9 meV, and so the Huang–Rhys factor is 99. That makes the band 0.21 eV wide at half its height in the cold, and 0.50 eV at 300 K. The two states' parabolas cross 0.18 eV up, which is the classical barrier to capture without light. Any error in HSE06's gap passes into these energies. This capture is at the level (−1/−2), 1.66 eV above the valence-band top and 1.05 eV below the conduction-band bottom. That isn't among the levels above, since the state at a charge of −1 misses being stable by 0.23 eV where it comes nearest. In that state, with one unpaired electron and 96% of the atoms' spin on four S, it has 1 S at 1.71 Å, where S had 1 S at 2.11 Å, and lies 0.6 Å off the site, and one S atom has moved 0.7 Å towards the defect's site.", "At a charge of −2, but for the move of the conduction-band bottom to HSE06's, electrons are bound hardly more deeply than in the perfect crystal, if at all, and may lie on the host. So that charge isn't counted. At a charge of −4, but for the move of the conduction-band bottom to HSE06's, electrons are bound hardly more deeply than in the perfect crystal, if at all, and may lie on the host. So that charge isn't counted. By this method a hole also traps itself in the perfect crystal, by perhaps 0.21 eV, so no more than the rest of its depth binds it to the defect. Whether a charge more negative than 0 is stable isn't known, since that turns on an energy that this method can't give.", "These numbers aren't settled, and are only for information. With the Fermi level at the valence-band top, the formation energy came out at 4.05 eV at a charge of −1, 5.71 eV at −2, 8.11 eV at −3 and 10.03 eV at −4. Counted from the valence-band top, the runs put the level (0/−2) at 1.89 eV and the level (−2/−4) at 2.16 eV.", "At a charge of −2 it has moved so far that it is really an interstitial beside a vacancy. An electron that might trap itself beside it wasn't sought. Only the nearest neighbours are listed, so longer bonds may be left out. HSE06 often makes so wide a gap too narrow, by a few tenths of an eV or, in the widest, by over 2 eV, so levels may lie further from one edge or both than is given, and one just inside the true gap may be missed. The edges' error also passes into the formation energies of charged states, and of those with a shallow or localised carrier.", "The remaining notes are on the crystal's structure and ground state.", "Learned potentials relaxed some other structures of this formula and put them higher, and DFT didn't calculate them, so one may still be lower."]}, "run_times": {"this_property": ["Our DFT code, r²SCAN single point, 2 runs (6 atoms): 5 s (64 k-points) and 9 s (240 k-points) on 4 vCPUs (AMD EPYC).", "Our DFT code, r²SCAN single point with band energies, 3 runs (6 atoms): from 6 s (64 k-points, bands at 20 k-points) to 10 s (64 k-points, bands at 103 k-points) on 4 vCPUs (AMD EPYC), summing to 23 s.", "Our DFT code, HSE06 single point with band energies (6 atoms, 64 k-points, bands at 2 k-points): 34 s on 16 vCPUs (AMD EPYC).", "Our DFT code, r²SCAN DFPT Γ-point phonons, permittivity and Born charges with their ground state (6 atoms, 98 k-points, further k-points of its own for the field's response): 12 s on 16 vCPUs (AMD EPYC).", "pydefect, finite-size charge corrections, 44 runs: 1 to 5 s each on 4 vCPUs (AMD EPYC), summing to 1.9 min.", "Its runs, timed or not, include those on the perfect crystal, and any on an element, but not those behind its hull of competing phases."]}}